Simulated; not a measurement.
{"material": "Cr₃Ge on AlP(110)", "family": "metallic compounds on III–V and II–VI semiconductors", "design": {"semiconductor": "AlP", "face": "(110)", "contact": "Cr3Ge"}, "name": "Cr₃Ge on AlP(110)", "semiconductor": "AlP", "semiconductor_face": "(110)", "contact": "Cr3Ge", "contact_structure": "A15", "contact_space_group": "Pm-3n", "spin": "none, so any magnetic order is left out", "terminating_element": null, "segregated_element": null, "method": "Periodic cells of alternating semiconductor and contact, each with two interfaces and its own orientation of the contact, which takes the strain. The learned potential PET-MAD chose each cell's endings and arrangement. Our DFT code then relaxed all but the semiconductor's middle in r²SCAN (PAW, 480 eV). A barrier joins r²SCAN's Fermi level to the bulk's HSE06 band edges through the electrostatic potential in that middle, with spin–orbit coupling in the valence edge. It and the interface energy are means of the cell's two interfaces. The interface energy is against the bulk semiconductor and the strained contact, whose strain energy is the learned potential's, at the chemical potentials given, which are in the middle of any range that is left free, and against the pure element for any added atoms. That with no reservoir has each cell at the potentials that favour it least, of those that the two crystals allow. A relaxation has settled once its forces are under 0.12 eV/Å and the next step promises under 0.03 eV, or once they are under 0.35 eV/Å and two steps have gained under 0.03 eV.", "check_against_measurements": {"summary": "This method failed its comparison with measurements on such contacts. Against 47 published barriers of cleanly laid contacts on III–V crystals, nearly all pure metals and two on an antimony-covered face, it was 0.30 eV off (root mean square), and 0.19 eV too low on average. The difference between two contacts on one crystal was 0.22 eV off, which is worse than the 0.17 eV of predicting none, though the difference between two semiconductors under one metal did beat that. These compounds, the ordered alloys and interface energies are unchecked. So these values are this method's, and aren't known to be a real contact's.", "properties": {}}, "notes": ["every interface is clean and at 0 K; the search lets the outer 3 to 4 Å of each crystal mix, which for a reactive metal can take up most or all of the contact, as that may be only 11 Å thick", "the search is short and can miss the lowest arrangement, and the barriers have no image lowering or band bending", "the k-mesh is shifted to leave out the zone's centre, so states at a band's very edge aren't sampled; a negative barrier means that the Fermi level lies in the band, and its size is rough", "VASP supplied the band edges' small steps from the k-mesh to the true extrema, and the spin–orbit shift"], "electron_barrier_eV": 0.68, "hole_barrier_eV": 1.58, "hse06_band_gap_eV": 2.26, "interface_energy_J_per_m2": 1.73, "interface_energy_with_no_reservoir_J_per_m2": 1.91, "values_are": "means over the cells", "cells_without_a_result": 0, "barrier_standard_error_eV": 0.1, "barrier_standard_error_is": "from the 0.14 eV by which such a contact's cells usually scatter", "chemical_potentials_against_the_elements_eV": {"Al": -0.75, "P": -0.75, "Cr": -0.07, "Ge": -0.22}, "cells": [{"contact_face": "(110)", "contact_strains_percent": [-1.7, -1.7], "area_angstrom2": 84.7, "formula": "Al56Cr72Ge30P56", "electron_barrier_eV": 0.71, "hole_barrier_eV": 1.55, "interface_energy_J_per_m2": 1.91, "k_mesh": [4, 2, 1], "largest_force_eV_per_angstrom": 0.046, "relaxation_settled": true, "thickest_mixed_layer_angstrom": 0.0, "contact_atoms": 102, "contact_atoms_over_3.6_angstrom_from_the_semiconductors": 82, "structure_from_the_learned_potential": {"lattice_angstrom": [[7.738, 0.0, 0.0], [0.0, 10.944, 0.0], [-0.658, 0.887, 42.249]], "species": ["Ge", "Ge", "Ge", "Ge", "Ge", "Ge", "Cr", "Cr", "Cr", "Cr", "Cr", "Cr", "Cr", "Cr", "Cr", "Cr", "Cr", "Cr", "Cr", "Cr", "Cr", "Cr", "Cr", "Cr", "Ge", "Ge", "Ge", "Ge", "Ge", "Ge", "P", "P", "Al", "Al", "P", "P", "Al", "Al", "Al", "P", "Al", "Al", "Al", "P", "P", "P", "P", "P", "P", "P", "Al", "Al", "Al", "Al", "Al", "Al", "Al", "Al", "P", "P", "P", "P", "Al", "P", "Al", "P", "Al", "P", "Al", "P", "Al", "P", "Al", "P", "Al", "P", "Al", "P", "Al", "P", "Al", "P", "Al", "P", "Al", "P", "Al", "P", "Al", "P", "Al", "P", "Al", "P", "Al", "P", "Al", "P", "Al", "P", "Al", "P", "Al", "P", "Al", "P", "Al", "P", "Al", "P", "Al", "P", "Al", "P", "Al", "P", "Al", "P", "P", "P", "P", "P", "Al", "Al", "Al", "Al", "Al", "P", "Al", "Al", "Al", "P", "P", "P", "Al", "Al", "P", "P", "Al", "Al", "P", "P", "Ge", "Ge", "Ge", "Ge", "Ge", "Ge", "Cr", "Cr", "Cr", "Cr", "Cr", "Cr", "Cr", "Cr", "Cr", "Cr", "Cr", "Cr", "Cr", "Cr", "Cr", "Cr", "Cr", "Cr", "Ge", "Ge", "Ge", "Ge", "Ge", "Ge", "Cr", "Cr", "Cr", "Cr", "Cr", "Cr", "Cr", "Cr", "Cr", "Cr", "Cr", "Cr", "Cr", "Cr", "Cr", "Cr", "Cr", "Cr", "Ge", "Ge", "Ge", "Ge", "Ge", "Ge", "Cr", "Cr", "Cr", "Cr", "Cr", "Cr", "Cr", "Cr", "Cr", "Cr", "Cr", "Cr", "Cr", "Cr", "Cr", "Cr", "Cr", "Cr"], "cartesian_positions_angstrom": [[0.403, 9.237, -18.906], [4.272, 9.243, -18.898], [6.86, 5.567, -18.883], [2.973, 5.565, -18.871], [5.549, 1.936, -18.798], [1.717, 1.983, -18.791], [6.172, 10.583, -17.999], [6.237, 7.882, -18.016], [1.012, 6.915, -17.986], [3.657, 0.612, -17.978], [1.091, 4.245, -17.89], [3.614, 3.288, -17.88], [1.08, 11.052, -17.304], [2.33, 9.206, -17.312], [4.923, 5.607, -17.296], [3.619, 7.401, -17.292], [6.175, 3.781, -17.237], [7.503, 1.945, -17.205], [7.528, 8.73, -16.537], [4.919, 9.652, -16.521], [7.441, 6.084, -16.494], [2.342, 5.187, -16.45], [5.135, 1.612, -16.215], [2.154, 2.288, -16.196], [3.013, 10.942, -15.703], [6.941, 10.931, -15.665], [5.486, 7.472, -15.615], [1.702, 7.515, -15.607], [0.295, 3.806, -15.541], [4.25, 3.835, -15.523], [1.922, 1.607, -13.68], [5.72, 1.562, -13.639], [0.12, 5.34, -13.52], [3.954, 5.29, -13.497], [5.876, 6.656, -13.468], [2.054, 6.709, -13.439], [3.844, 0.225, -13.359], [7.726, 0.296, -13.349], [5.842, 8.217, -11.65], [0.035, 9.587, -11.664], [5.763, 2.776, -11.62], [1.974, 8.231, -11.604], [1.922, 2.756, -11.612], [3.905, 9.571, -11.641], [7.722, 4.089, -11.547], [3.84, 4.101, -11.502], [5.82, 1.352, -9.711], [1.947, 1.34, -9.705], [5.814, 6.877, -9.686], [1.932, 6.872, -9.665], [0.012, 10.924, -9.674], [3.891, 10.929, -9.67], [7.739, 5.496, -9.649], [3.872, 5.515, -9.627], [1.943, 2.73, -7.761], [5.812, 2.731, -7.76], [5.809, 8.22, -7.728], [1.936, 8.224, -7.718], [0.008, 4.102, -7.742], [7.74, 9.582, -7.73], [3.875, 9.579, -7.731], [3.878, 4.104, -7.734], [0.002, 0.011, -5.794], [5.808, 6.837, -5.809], [0.003, 5.469, -5.798], [5.807, 1.375, -5.816], [3.872, 0.01, -5.795], [1.938, 6.836, -5.805], [3.873, 5.47, -5.795], [1.938, 1.375, -5.816], [1.935, 2.736, -3.869], [0.0, 9.576, -3.869], [1.935, 8.208, -3.869], [0.0, 4.104, -3.869], [5.804, 2.736, -3.869], [3.869, 9.576, -3.869], [5.804, 8.208, -3.869], [3.869, 4.104, -3.869], [3.869, 5.472, -1.935], [1.935, 1.368, -1.935], [3.869, 10.944, -1.935], [1.935, 6.84, -1.935], [0.0, 5.472, -1.935], [5.804, 1.368, -1.935], [0.0, 10.944, -1.935], [5.804, 6.84, -1.935], [5.804, 8.208, 0.0], [3.869, 4.104, 0.0], [5.804, 2.736, 0.0], [3.869, 9.576, 0.0], [1.935, 8.208, 0.0], [0.0, 4.104, 0.0], [1.935, 2.736, 0.0], [0.0, 9.576, 0.0], [0.0, 0.0, 1.935], [5.804, 6.84, 1.935], [0.0, 5.472, 1.935], [5.804, 1.368, 1.935], [3.869, 0.0, 1.935], [1.935, 6.84, 1.935], [3.869, 5.472, 1.935], [1.935, 1.368, 1.935], [1.935, 2.736, 3.869], [0.0, 9.576, 3.869], [1.935, 8.208, 3.869], [0.0, 4.104, 3.869], [5.804, 2.736, 3.869], [3.869, 9.576, 3.869], [5.804, 8.208, 3.869], [3.869, 4.104, 3.869], [3.864, 5.473, 5.796], [1.934, 1.36, 5.798], [3.869, -0.015, 5.818], [1.93, 6.834, 5.8], [-0.009, 5.479, 5.79], [5.802, 1.359, 5.804], [-0.002, -0.016, 5.818], [5.796, 6.836, 5.8], [7.721, 4.124, 7.732], [-0.005, 9.538, 7.763], [3.864, 4.127, 7.75], [3.87, 9.552, 7.771], [1.921, 2.767, 7.696], [5.79, 2.748, 7.717], [1.94, 8.187, 7.736], [5.799, 8.179, 7.742], [0.021, 5.483, 9.673], [1.88, 1.35, 9.568], [7.703, 10.947, 9.676], [3.804, 10.971, 9.683], [3.889, 5.467, 9.715], [5.766, 1.337, 9.612], [1.953, 6.82, 9.701], [5.819, 6.837, 9.728], [5.766, 8.496, 11.408], [1.89, 8.413, 11.422], [0.095, 3.955, 11.5], [3.915, 3.901, 11.526], [1.994, 2.532, 11.569], [5.898, 2.585, 11.59], [3.762, 9.757, 11.699], [7.706, 9.795, 11.744], [2.305, 1.075, 13.595], [6.084, 1.045, 13.606], [7.495, 4.749, 13.671], [3.538, 4.703, 13.676], [4.994, 8.164, 13.729], [1.063, 8.174, 13.765], [0.205, 10.467, 14.262], [3.188, 9.793, 14.278], [0.397, 2.424, 14.52], [5.494, 3.317, 14.563], [2.966, 6.881, 14.581], [5.58, 5.962, 14.601], [5.558, 10.125, 15.268], [4.23, 1.019, 15.305], [1.672, 4.637, 15.359], [2.978, 2.845, 15.366], [0.381, 6.441, 15.377], [6.871, 8.289, 15.368], [1.667, 0.527, 15.95], [6.884, 1.482, 15.959], [6.8, 4.153, 16.056], [1.711, 8.796, 16.037], [4.284, 5.117, 16.087], [4.226, 7.824, 16.067], [7.509, 10.164, 16.858], [3.603, 10.12, 16.863], [1.026, 2.803, 16.942], [4.912, 2.801, 16.954], [2.322, 6.483, 16.959], [6.19, 6.473, 16.97], [5.565, 8.779, 17.731], [0.4, 5.102, 17.761], [2.959, 1.439, 17.713], [5.539, 0.519, 17.73], [0.396, 7.875, 17.718], [2.956, 4.174, 17.768], [2.975, 8.314, 18.53], [5.541, 4.64, 18.552], [0.39, 0.989, 18.53], [4.252, 6.474, 18.553], [6.838, 2.824, 18.543], [1.683, 10.126, 18.519], [4.268, 10.586, 19.297], [6.843, 6.932, 19.346], [1.686, 3.286, 19.342], [6.842, 9.671, 19.305], [1.666, 6.004, 19.341], [4.248, 2.363, 19.34], [4.907, 8.304, 20.147], [7.478, 4.646, 20.171], [2.328, 1.004, 20.154], [1.034, 8.297, 20.146], [3.613, 4.649, 20.176], [6.196, 1.006, 20.15], [2.977, 6.935, 20.984], [5.552, 3.279, 21.014], [0.398, 10.586, 20.962], [2.959, 9.66, 20.969], [5.54, 6.014, 20.984], [0.389, 2.364, 21.013], [0.39, 6.47, 21.778], [2.97, 2.823, 21.797], [5.548, 10.127, 21.759], [1.674, 4.639, 21.79], [4.264, 1.02, 21.779], [6.835, 8.294, 21.765], [1.692, 8.754, 22.551], [4.248, 5.088, 22.61], [6.855, 1.485, 22.574], [4.246, 7.823, 22.552], [6.826, 4.168, 22.589], [1.686, 0.582, 22.592]]}, "structure_relaxed_in_r2scan": {"lattice_angstrom": [[7.738, 0.0, 0.0], [0.0, 10.944, 0.0], [-0.686, 0.892, 42.394]], "species": ["Ge", "Ge", "Ge", "Ge", "Ge", "Ge", "Cr", "Cr", "Cr", "Cr", "Cr", "Cr", "Cr", "Cr", "Cr", "Cr", "Cr", "Cr", "Cr", "Cr", "Cr", "Cr", "Cr", "Cr", "Ge", "Ge", "Ge", "Ge", "Ge", "Ge", "P", "P", "Al", "Al", "P", "P", "Al", "Al", "Al", "P", "Al", "Al", "Al", "P", "P", "P", "P", "P", "P", "P", "Al", "Al", "Al", "Al", "Al", "Al", "Al", "Al", "P", "P", "P", "P", "Al", "P", "Al", "P", "Al", "P", "Al", "P", "Al", "P", "Al", "P", "Al", "P", "Al", "P", "Al", "P", "Al", "P", "Al", "P", "Al", "P", "Al", "P", "Al", "P", "Al", "P", "Al", "P", "Al", "P", "Al", "P", "Al", "P", "Al", "P", "Al", "P", "Al", "P", "Al", "P", "Al", "P", "Al", "P", "Al", "P", "Al", "P", "Al", "P", "P", "P", "P", "P", "Al", "Al", "Al", "Al", "Al", "P", "Al", "Al", "Al", "P", "P", "P", "Al", "Al", "P", "P", "Al", "Al", "P", "P", "Ge", "Ge", "Ge", "Ge", "Ge", "Ge", "Cr", "Cr", "Cr", "Cr", "Cr", "Cr", "Cr", "Cr", "Cr", "Cr", "Cr", "Cr", "Cr", "Cr", "Cr", "Cr", "Cr", "Cr", "Ge", "Ge", "Ge", "Ge", "Ge", "Ge", "Cr", "Cr", "Cr", "Cr", "Cr", "Cr", "Cr", "Cr", "Cr", "Cr", "Cr", "Cr", "Cr", "Cr", "Cr", "Cr", "Cr", "Cr", "Ge", "Ge", "Ge", "Ge", "Ge", "Ge", "Cr", "Cr", "Cr", "Cr", "Cr", "Cr", "Cr", "Cr", "Cr", "Cr", "Cr", "Cr", "Cr", "Cr", "Cr", "Cr", "Cr", "Cr"], "cartesian_positions_angstrom": [[0.473, 9.261, -18.944], [4.331, 9.258, -18.934], [6.911, 5.561, -18.938], [3.039, 5.562, -18.923], [5.614, 1.945, -18.886], [1.79, 1.975, -18.883], [6.234, 10.597, -18.08], [6.307, 7.893, -18.112], [1.076, 6.932, -18.102], [3.75, 0.624, -18.037], [1.142, 4.238, -17.991], [3.66, 3.269, -17.952], [1.147, 11.086, -17.36], [2.394, 9.205, -17.365], [4.99, 5.594, -17.358], [3.688, 7.408, -17.325], [6.215, 3.777, -17.298], [7.567, 1.955, -17.291], [7.583, 8.736, -16.574], [4.974, 9.598, -16.553], [7.53, 6.101, -16.588], [2.423, 5.218, -16.538], [5.167, 1.614, -16.31], [2.172, 2.252, -16.266], [3.083, 10.942, -15.771], [6.967, 10.963, -15.754], [5.61, 7.423, -15.649], [1.758, 7.483, -15.655], [0.39, 3.831, -15.613], [4.284, 3.819, -15.598], [1.924, 1.566, -13.709], [5.714, 1.54, -13.675], [0.048, 5.347, -13.566], [3.877, 5.272, -13.541], [5.789, 6.643, -13.456], [1.989, 6.723, -13.453], [3.854, 0.182, -13.397], [7.713, 0.262, -13.402], [5.797, 8.198, -11.654], [-0.008, 9.581, -11.681], [5.737, 2.762, -11.655], [1.934, 8.216, -11.612], [1.883, 2.732, -11.64], [3.866, 9.564, -11.643], [7.692, 4.084, -11.575], [3.801, 4.08, -11.531], [5.788, 1.354, -9.726], [1.909, 1.337, -9.714], [5.781, 6.866, -9.686], [1.898, 6.864, -9.669], [-0.024, 10.917, -9.697], [3.857, 10.931, -9.689], [7.706, 5.484, -9.675], [3.837, 5.504, -9.659], [1.918, 2.725, -7.773], [5.788, 2.726, -7.774], [5.784, 8.211, -7.736], [1.912, 8.217, -7.729], [-0.016, 4.101, -7.751], [7.715, 9.58, -7.742], [3.85, 9.58, -7.742], [3.853, 4.102, -7.748], [-0.012, 0.006, -5.806], [5.794, 6.836, -5.806], [-0.01, 5.464, -5.809], [5.793, 1.376, -5.817], [3.859, 0.004, -5.806], [1.924, 6.837, -5.803], [3.859, 5.464, -5.807], [1.924, 1.375, -5.816], [1.935, 2.736, -3.869], [0.0, 9.576, -3.869], [1.935, 8.208, -3.869], [0.0, 4.104, -3.869], [5.804, 2.736, -3.869], [3.869, 9.576, -3.869], [5.804, 8.208, -3.869], [3.869, 4.104, -3.869], [3.869, 5.472, -1.935], [1.935, 1.368, -1.935], [3.869, 10.944, -1.935], [1.935, 6.84, -1.935], [0.0, 5.472, -1.935], [5.804, 1.368, -1.935], [0.0, 10.944, -1.935], [5.804, 6.84, -1.935], [5.804, 8.208, 0.0], [3.869, 4.104, 0.0], [5.804, 2.736, 0.0], [3.869, 9.576, 0.0], [1.935, 8.208, 0.0], [0.0, 4.104, 0.0], [1.935, 2.736, 0.0], [0.0, 9.576, 0.0], [0.0, 0.0, 1.935], [5.804, 6.84, 1.935], [0.0, 5.472, 1.935], [5.804, 1.368, 1.935], [3.869, 0.0, 1.935], [1.935, 6.84, 1.935], [3.869, 5.472, 1.935], [1.935, 1.368, 1.935], [1.935, 2.736, 3.869], [0.0, 9.576, 3.869], [1.935, 8.208, 3.869], [0.0, 4.104, 3.869], [5.804, 2.736, 3.869], [3.869, 9.576, 3.869], [5.804, 8.208, 3.869], [3.869, 4.104, 3.869], [3.853, 5.474, 5.799], [1.923, 1.362, 5.802], [3.858, -0.015, 5.825], [1.919, 6.841, 5.804], [-0.02, 5.48, 5.793], [5.791, 1.361, 5.804], [-0.013, -0.016, 5.824], [5.784, 6.841, 5.804], [7.698, 4.122, 7.726], [-0.027, 9.541, 7.767], [3.844, 4.123, 7.744], [3.851, 9.56, 7.78], [1.899, 2.762, 7.712], [5.769, 2.741, 7.729], [1.921, 8.192, 7.748], [5.777, 8.18, 7.756], [-0.011, 5.475, 9.667], [1.853, 1.337, 9.581], [7.673, 10.935, 9.692], [3.788, 10.965, 9.709], [3.853, 5.455, 9.709], [5.744, 1.342, 9.63], [1.921, 6.82, 9.699], [5.786, 6.84, 9.737], [5.757, 8.464, 11.456], [1.9, 8.382, 11.452], [0.036, 3.978, 11.504], [3.836, 3.896, 11.508], [1.923, 2.526, 11.592], [5.836, 2.603, 11.621], [3.757, 9.744, 11.727], [7.708, 9.766, 11.76], [2.314, 1.065, 13.642], [6.157, 1.071, 13.659], [7.523, 4.732, 13.705], [3.634, 4.669, 13.698], [4.994, 8.207, 13.8], [1.11, 8.188, 13.818], [0.208, 10.446, 14.314], [3.199, 9.803, 14.356], [0.45, 2.462, 14.579], [5.557, 3.344, 14.631], [3.003, 6.846, 14.597], [5.608, 5.981, 14.623], [5.595, 10.145, 15.337], [4.244, 1.019, 15.341], [1.716, 4.653, 15.37], [3.016, 2.839, 15.402], [0.42, 6.453, 15.412], [6.913, 8.328, 15.406], [1.685, 0.517, 15.994], [6.911, 1.483, 16.033], [6.84, 4.175, 16.147], [1.775, 8.813, 16.082], [4.334, 5.135, 16.156], [4.263, 7.841, 16.126], [7.557, 10.166, 16.928], [3.641, 10.135, 16.927], [1.066, 2.808, 16.967], [4.938, 2.803, 16.98], [2.357, 6.5, 16.976], [6.235, 6.502, 16.991], [5.601, 8.788, 17.79], [0.44, 5.114, 17.812], [2.986, 1.448, 17.776], [5.586, 0.54, 17.78], [0.44, 7.881, 17.783], [2.989, 4.197, 17.81], [3.014, 8.315, 18.586], [5.586, 4.654, 18.583], [0.428, 1.01, 18.585], [4.297, 6.487, 18.583], [6.874, 2.834, 18.582], [1.721, 10.134, 18.582], [4.3, 10.592, 19.361], [6.879, 6.942, 19.398], [1.725, 3.296, 19.388], [6.881, 9.68, 19.372], [1.706, 6.024, 19.39], [4.287, 2.373, 19.387], [4.948, 8.315, 20.215], [7.511, 4.653, 20.23], [2.366, 1.013, 20.215], [1.07, 8.306, 20.214], [3.656, 4.663, 20.224], [6.228, 1.014, 20.211], [3.017, 6.945, 21.053], [5.582, 3.289, 21.071], [0.434, 10.598, 21.039], [2.999, 9.677, 21.048], [5.579, 6.025, 21.05], [0.424, 2.374, 21.063], [0.424, 6.48, 21.86], [3.004, 2.838, 21.852], [5.589, 10.136, 21.85], [1.713, 4.654, 21.853], [4.303, 1.018, 21.846], [6.879, 8.306, 21.858], [1.732, 8.763, 22.624], [4.271, 5.092, 22.667], [6.887, 1.493, 22.641], [4.281, 7.846, 22.632], [6.872, 4.188, 22.659], [1.726, 0.584, 22.646]]}}, {"contact_face": "(110)", "contact_strains_percent": [4.2, 4.2], "area_angstrom2": 63.5, "formula": "Al42Cr52Ge16P44", "electron_barrier_eV": 0.65, "hole_barrier_eV": 1.61, "interface_energy_J_per_m2": 1.55, "k_mesh": [4, 4, 1], "largest_force_eV_per_angstrom": 0.065, "relaxation_settled": true, "thickest_mixed_layer_angstrom": 0.8, "contact_atoms": 68, "contact_atoms_over_3.6_angstrom_from_the_semiconductors": 40, "structure_from_the_learned_potential": {"lattice_angstrom": [[3.869, 5.472, 0.0], [-7.738, 5.472, 0.0], [3.673, -1.29, 40.554]], "species": ["Cr", "Cr", "Cr", "Cr", "Cr", "Cr", "Cr", "Cr", "Ge", "Ge", "Ge", "Ge", "Cr", "Cr", "Cr", "Cr", "Cr", "Cr", "P", "Cr", "Cr", "Al", "Al", "P", "P", "P", "Al", "Al", "P", "P", "Al", "P", "Al", "P", "P", "P", "Al", "Al", "Al", "Al", "Al", "Al", "P", "P", "P", "Al", "P", "Al", "P", "Al", "P", "Al", "P", "Al", "P", "Al", "P", "Al", "P", "Al", "P", "Al", "P", "Al", "P", "Al", "P", "Al", "P", "Al", "P", "Al", "P", "Al", "P", "Al", "P", "Al", "P", "Al", "P", "Al", "P", "Al", "P", "Al", "P", "P", "P", "P", "Al", "Al", "Al", "Al", "Al", "P", "Al", "P", "P", "Al", "P", "P", "P", "Al", "Al", "Cr", "Cr", "P", "Cr", "Cr", "Cr", "Cr", "Cr", "Cr", "Ge", "Ge", "Ge", "Ge", "Cr", "Cr", "Cr", "Cr", "Cr", "Cr", "Cr", "Cr", "Cr", "Cr", "Cr", "Cr", "Ge", "Ge", "Ge", "Ge", "Cr", "Cr", "Cr", "Cr", "Cr", "Cr", "Cr", "Cr", "Cr", "Cr", "Cr", "Cr", "Ge", "Ge", "Ge", "Ge", "Cr", "Cr", "Cr", "Cr"], "cartesian_positions_angstrom": [[0.085, 5.698, -18.154], [-1.906, 7.132, -18.123], [1.989, 4.406, -18.122], [-3.797, 8.492, -18.107], [-1.358, 1.628, -17.31], [-6.194, 7.156, -17.294], [-5.268, 4.411, -17.256], [-2.39, 4.395, -17.207], [0.072, 7.664, -16.738], [-3.837, 10.505, -16.566], [0.087, 3.741, -16.571], [-3.761, 6.551, -16.493], [-5.303, 8.581, -15.661], [-2.393, 8.446, -15.617], [-1.238, 5.87, -15.625], [1.563, 5.735, -15.611], [-1.967, 3.113, -15.266], [-5.746, 5.75, -15.206], [-4.149, 4.052, -15.135], [0.065, 1.665, -15.086], [-0.033, 7.284, -14.331], [0.148, 4.244, -14.021], [-3.986, 10.109, -14.005], [-2.231, 7.104, -13.696], [-5.828, 7.457, -13.684], [-1.711, 1.459, -13.615], [-4.035, 5.682, -13.321], [-1.948, 8.235, -11.599], [-3.852, 9.639, -11.639], [0.02, 4.117, -11.633], [-1.889, 2.731, -11.584], [-3.858, 4.099, -11.576], [-5.773, 8.285, -11.474], [-1.936, 6.842, -9.687], [1.929, 6.844, -9.66], [-5.776, 6.819, -9.644], [-0.004, 5.493, -9.702], [-3.863, 10.975, -9.692], [-3.85, 5.453, -9.619], [-1.935, 8.209, -7.738], [-1.926, 2.736, -7.72], [-5.794, 8.218, -7.725], [0.005, 4.109, -7.768], [-3.862, 9.587, -7.761], [-3.862, 4.09, -7.705], [-3.868, 5.478, -5.787], [-1.932, 6.839, -5.81], [-7.733, 5.469, -5.805], [-5.802, 6.842, -5.804], [0.001, 5.468, -5.81], [-1.929, 1.36, -5.802], [-1.935, 8.208, -3.869], [-3.869, 4.104, -3.869], [1.935, 2.736, -3.869], [-3.869, 9.576, -3.869], [-1.935, 2.736, -3.869], [0.0, 4.104, -3.869], [-3.869, 5.472, -1.935], [-1.935, 6.84, -1.935], [-7.738, 5.472, -1.935], [-5.804, 6.84, -1.935], [0.0, 5.472, -1.935], [-1.935, 1.368, -1.935], [-1.935, 8.208, 0.0], [-3.869, 4.104, 0.0], [-5.804, 8.208, 0.0], [-3.869, 9.576, 0.0], [-1.935, 2.736, 0.0], [0.0, 4.104, 0.0], [-3.869, 5.472, 1.935], [-1.935, 6.84, 1.935], [-7.738, 5.472, 1.935], [-5.804, 6.84, 1.935], [0.0, 5.472, 1.935], [-1.935, 1.368, 1.935], [-1.935, 8.208, 3.869], [-3.869, 4.104, 3.869], [-5.804, 8.208, 3.869], [-3.869, 9.576, 3.869], [-1.935, 2.736, 3.869], [0.0, 4.104, 3.869], [-3.876, 5.474, 5.778], [-1.947, 6.837, 5.821], [-7.738, 5.475, 5.803], [-5.802, 6.843, 5.802], [-0.002, 5.471, 5.801], [-1.931, 1.36, 5.814], [-3.88, 4.034, 7.652], [0.008, 4.084, 7.736], [-3.877, 9.62, 7.782], [-5.782, 8.222, 7.719], [-1.98, 8.219, 7.749], [-1.928, 2.731, 7.748], [-3.842, 5.36, 9.552], [-0.005, 5.551, 9.573], [-5.743, 6.789, 9.616], [-3.903, 11.007, 9.719], [-1.982, 6.831, 9.663], [1.909, 6.925, 9.732], [-4.814, 7.671, 11.584], [-3.853, 4.225, 11.672], [-0.234, 4.823, 11.796], [-4.398, 9.963, 11.796], [-1.891, 6.953, 12.072], [-2.254, 1.974, 12.084], [-6.024, 4.707, 12.369], [-2.108, 4.474, 13.182], [-6.401, 6.899, 13.203], [-0.17, 3.163, 13.286], [-4.108, 5.935, 13.296], [-3.312, 8.709, 13.634], [-0.565, 8.529, 13.675], [3.171, 5.791, 13.704], [0.314, 5.931, 13.759], [1.852, 3.877, 14.578], [-2.057, 6.556, 14.64], [-2.086, 2.372, 14.658], [-5.91, 5.025, 14.793], [-4.515, 7.208, 15.272], [-0.582, 4.495, 15.371], [0.341, 1.745, 15.366], [-3.484, 4.425, 15.388], [-4.026, 9.943, 16.175], [-0.142, 7.217, 16.197], [1.806, 5.827, 16.194], [-2.05, 8.519, 16.21], [-5.444, 5.866, 17.017], [-1.572, 3.117, 17.009], [-2.56, 5.822, 17.004], [1.314, 3.113, 16.969], [-4.002, 3.793, 17.761], [-0.131, 1.051, 17.741], [-4.007, 7.894, 17.706], [-0.127, 5.169, 17.763], [-1.586, 7.215, 18.504], [2.29, 4.465, 18.496], [-2.56, 9.935, 18.498], [1.324, 7.216, 18.506], [-3.992, 5.851, 19.31], [-0.126, 3.105, 19.321], [-2.064, 4.477, 19.321], [-5.934, 7.222, 19.304], [-3.525, 8.576, 20.108], [0.36, 5.843, 20.146], [-0.615, 8.577, 20.131], [3.249, 5.834, 20.121], [-2.061, 6.536, 20.878], [1.794, 3.789, 20.906], [-5.929, 5.16, 20.864], [-2.062, 2.431, 20.894], [-3.501, 4.484, 21.634], [0.354, 1.752, 21.596], [-4.498, 7.195, 21.621], [-0.617, 4.488, 21.659]]}, "structure_relaxed_in_r2scan": {"lattice_angstrom": [[3.869, 5.472, 0.0], [-7.738, 5.472, 0.0], [3.678, -1.269, 40.625]], "species": ["Cr", "Cr", "Cr", "Cr", "Cr", "Cr", "Cr", "Cr", "Ge", "Ge", "Ge", "Ge", "Cr", "Cr", "Cr", "Cr", "Cr", "Cr", "P", "Cr", "Cr", "Al", "Al", "P", "P", "P", "Al", "Al", "P", "P", "Al", "P", "Al", "P", "P", "P", "Al", "Al", "Al", "Al", "Al", "Al", "P", "P", "P", "Al", "P", "Al", "P", "Al", "P", "Al", "P", "Al", "P", "Al", "P", "Al", "P", "Al", "P", "Al", "P", "Al", "P", "Al", "P", "Al", "P", "Al", "P", "Al", "P", "Al", "P", "Al", "P", "Al", "P", "Al", "P", "Al", "P", "Al", "P", "Al", "P", "P", "P", "P", "Al", "Al", "Al", "Al", "Al", "P", "Al", "P", "P", "Al", "P", "P", "P", "Al", "Al", "Cr", "Cr", "P", "Cr", "Cr", "Cr", "Cr", "Cr", "Cr", "Ge", "Ge", "Ge", "Ge", "Cr", "Cr", "Cr", "Cr", "Cr", "Cr", "Cr", "Cr", "Cr", "Cr", "Cr", "Cr", "Ge", "Ge", "Ge", "Ge", "Cr", "Cr", "Cr", "Cr", "Cr", "Cr", "Cr", "Cr", "Cr", "Cr", "Cr", "Cr", "Ge", "Ge", "Ge", "Ge", "Cr", "Cr", "Cr", "Cr"], "cartesian_positions_angstrom": [[0.084, 5.653, -18.21], [-1.922, 7.115, -18.181], [1.985, 4.39, -18.154], [-3.798, 8.487, -18.146], [-1.367, 1.612, -17.346], [-6.205, 7.118, -17.324], [-5.259, 4.394, -17.332], [-2.426, 4.384, -17.261], [0.061, 7.631, -16.8], [-3.848, 10.486, -16.586], [0.083, 3.734, -16.584], [-3.773, 6.558, -16.534], [-5.317, 8.557, -15.703], [-2.37, 8.46, -15.67], [-1.275, 5.84, -15.68], [1.559, 5.744, -15.654], [-1.976, 3.065, -15.289], [-5.773, 5.738, -15.232], [-4.131, 4.072, -15.23], [0.058, 1.653, -15.105], [-0.024, 7.256, -14.434], [0.068, 4.318, -14.015], [-3.993, 10.069, -14.003], [-2.228, 7.151, -13.733], [-5.823, 7.465, -13.733], [-1.728, 1.424, -13.618], [-4.002, 5.658, -13.397], [-1.943, 8.244, -11.625], [-3.869, 9.619, -11.634], [0.014, 4.079, -11.629], [-1.898, 2.701, -11.601], [-3.848, 4.112, -11.605], [-5.777, 8.249, -11.491], [-1.93, 6.854, -9.698], [1.92, 6.844, -9.657], [-5.784, 6.806, -9.644], [-0.008, 5.487, -9.722], [-3.877, 10.97, -9.704], [-3.844, 5.459, -9.652], [-1.936, 8.222, -7.753], [-1.928, 2.742, -7.728], [-5.799, 8.22, -7.741], [0.002, 4.12, -7.771], [-3.869, 9.595, -7.764], [-3.86, 4.108, -7.722], [-3.869, 5.482, -5.795], [-1.932, 6.846, -5.819], [-7.734, 5.47, -5.809], [-5.805, 6.85, -5.809], [0.001, 5.47, -5.814], [-1.93, 1.365, -5.804], [-1.935, 8.208, -3.869], [-3.869, 4.104, -3.869], [1.935, 2.736, -3.869], [-3.869, 9.576, -3.869], [-1.935, 2.736, -3.869], [0.0, 4.104, -3.869], [-3.869, 5.472, -1.935], [-1.935, 6.84, -1.935], [-7.738, 5.472, -1.935], [-5.804, 6.84, -1.935], [0.0, 5.472, -1.935], [-1.935, 1.368, -1.935], [-1.935, 8.208, 0.0], [-3.869, 4.104, 0.0], [-5.804, 8.208, 0.0], [-3.869, 9.576, 0.0], [-1.935, 2.736, 0.0], [0.0, 4.104, 0.0], [-3.869, 5.472, 1.935], [-1.935, 6.84, 1.935], [-7.738, 5.472, 1.935], [-5.804, 6.84, 1.935], [0.0, 5.472, 1.935], [-1.935, 1.368, 1.935], [-1.935, 8.208, 3.869], [-3.869, 4.104, 3.869], [-5.804, 8.208, 3.869], [-3.869, 9.576, 3.869], [-1.935, 2.736, 3.869], [0.0, 4.104, 3.869], [-3.869, 5.482, 5.783], [-1.941, 6.851, 5.826], [-7.737, 5.484, 5.808], [-5.796, 6.851, 5.805], [-0.001, 5.475, 5.808], [-1.932, 1.37, 5.816], [-3.877, 4.053, 7.662], [0.016, 4.08, 7.73], [-3.872, 9.627, 7.78], [-5.773, 8.22, 7.735], [-1.971, 8.228, 7.765], [-1.93, 2.742, 7.754], [-3.832, 5.376, 9.572], [0.001, 5.534, 9.575], [-5.732, 6.805, 9.639], [-3.895, 11.014, 9.721], [-1.968, 6.83, 9.668], [1.909, 6.914, 9.717], [-4.932, 7.752, 11.642], [-3.827, 4.239, 11.68], [-0.216, 4.847, 11.826], [-4.353, 10.005, 11.823], [-1.957, 7.018, 12.074], [-2.258, 1.945, 12.074], [-5.994, 4.643, 12.48], [-2.075, 4.464, 13.189], [-6.378, 6.914, 13.295], [-0.188, 3.16, 13.305], [-4.141, 5.949, 13.3], [-3.375, 8.677, 13.718], [-0.564, 8.567, 13.709], [3.224, 5.811, 13.754], [0.311, 5.901, 13.797], [1.852, 3.901, 14.605], [-2.056, 6.548, 14.651], [-2.106, 2.362, 14.658], [-5.902, 5.002, 14.852], [-4.533, 7.222, 15.332], [-0.572, 4.465, 15.389], [0.339, 1.752, 15.421], [-3.482, 4.417, 15.423], [-4.03, 9.948, 16.239], [-0.144, 7.218, 16.223], [1.815, 5.843, 16.221], [-2.051, 8.486, 16.266], [-5.43, 5.886, 17.048], [-1.591, 3.107, 17.005], [-2.549, 5.83, 17.022], [1.318, 3.11, 16.988], [-4.004, 3.796, 17.794], [-0.123, 1.066, 17.783], [-4.016, 7.889, 17.761], [-0.128, 5.158, 17.771], [-1.579, 7.214, 18.543], [2.289, 4.482, 18.546], [-2.561, 9.931, 18.542], [1.323, 7.212, 18.55], [-3.99, 5.85, 19.347], [-0.131, 3.119, 19.358], [-2.064, 4.483, 19.344], [-5.935, 7.223, 19.34], [-3.518, 8.583, 20.137], [0.354, 5.856, 20.15], [-0.613, 8.579, 20.157], [3.237, 5.828, 20.141], [-2.061, 6.531, 20.922], [1.791, 3.786, 20.928], [-5.933, 5.172, 20.895], [-2.061, 2.434, 20.918], [-3.515, 4.483, 21.688], [0.364, 1.786, 21.631], [-4.476, 7.202, 21.675], [-0.615, 4.477, 21.706]]}}], "notes_on_the_results": {"notes": ["the search could add or remove atoms at the chemical potentials given, as if from a reservoir, and the interface energy includes what that gained; had the two crystals been their only source, with pure elements left over, the same cells would give 1.91 J/m², or less if those elements reacted in turn"]}, "run_times": ["structure search with the learned potential PET-MAD, 2 runs (154 to 214 atoms): 1,176 to 1,412 s each on 16 vCPUs (AMD EPYC).", "r²SCAN relaxation in our DFT code, 2 runs (154 to 214 atoms): 218 to 565 s each on 16 vCPUs (Intel Xeon).", "r²SCAN single point in our DFT code (214 atoms): 1,366 s on 16 vCPUs (AMD EPYC).", "r²SCAN single point in our DFT code (154 atoms): 148 s on 16 vCPUs (AMD EPYC)."]}